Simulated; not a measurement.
{"formula": "SrSnO3", "space_group": "Cmcm", "property": "band gap under pressure", "method": {"name": "r²SCAN, from cells of slightly less and more volume with the shape and atoms relaxed, at 0 K", "program": "dft", "known_error": "In our tests of r²SCAN on nine mostly stiff crystals without moments, the gap's dE/d ln V was on average 1.0 eV from the measured one and its dE/dP 7 meV per GPa, though a soft crystal's error per GPa can be many times that."}, "notes": ["The slopes leave out spin–orbit coupling, which can change them.", "The remaining notes are on the crystal's structure and ground state.", "The gap in r²SCAN is typically 20 to 30% too narrow, by our tests."], "structure": {"cell": {"a": 3.187, "b": 10.78, "c": 7.706}, "sites": [["Sr", "4c", 0, 0.2562, 0.25], ["Sn", "4a", 0, 0, 0], ["O", "4c", 0, 0.9337, 0.25], ["O", "8f", 0, 0.3748, 0.5489]], "relaxed_in": "r²SCAN", "starting_structure": "a calculated one from the Alexandria database"}, "values": {"gap_slope_with_pressure_meV_per_GPa": 59.5, "gap_slope_with_log_volume_eV": -8.42, "least_direct_gap_slope_with_log_volume_eV": -8.54, "hydrostatic_bulk_modulus_GPa": 142}, "ground_state": {"method": "r²SCAN", "program": "dft", "energy_above_hull_meV_per_atom": 68, "band_gap_eV": 3.13, "band_gap_with_spin_orbit_eV": 3.14, "magnetic_order": "none"}, "notes_on_the_results": {"notes": ["With 2% less and more volume (steps of 0.02 in ln V), and the shape and atoms relaxed, the pressure changes by +2.96 and −2.70 GPa, which is a bulk modulus of 142 GPa. Each 1% of volume changes a by 0.30%, b by 0.45% and c by 0.25%.", "The r²SCAN gap changes by +171 meV when squeezed and by −166 meV when stretched, so dE/d ln V is −8.42 eV and dE/dP is 59.5 meV per GPa.", "The least direct gap changes by +174 meV when squeezed and by −168 meV when stretched, so its dE/d ln V is −8.54 eV and its dE/dP is 60.4 meV per GPa.", "The remaining notes are on the crystal's structure and ground state.", "The crystal lies 68 meV per atom above another structure of this formula, a measured one (COD 9014162) in space group Pnma."]}, "run_times": {"this_property": ["r²SCAN relaxation in a fixed cell, 8 runs (10 atoms, 288 k-points): from 6 s to 17 s (both of those: 2 steps) on 16 vCPUs, summing to 73 s.", "r²SCAN single point with band energies, 3 runs (10 atoms, 80 k-points, bands at 51 k-points): 13 to 17 s each on 4 vCPUs (Intel Xeon), summing to 47 s.", "Together these used 23 vCPU-minutes."]}}